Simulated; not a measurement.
{"formula": "TlFe(AsO4)2", "space_group": "I-4m2", "property": "effective masses", "method": {"name": "r²SCAN+U without spin–orbit coupling or phonons, as the bare bands' conductivity masses, averaged over each edge's carriers at 300 K", "program": "The DFT code and BoltzTraP2 26.3.1"}, "notes": ["A carrier's mass is the harmonic mean over directions.", "The distance to the next band is the least at one k-point, among the states within 0.1 eV of the edge.", "The masses are averaged over magnetic domains.", "The moments are held in their order, which a real crystal may have lost at 300 K. Another order, even of nearly the same energy, can halve or double a heavy mass.", "These masses can depend strongly on the U, and with the same U two codes differed by a quarter in one of our tests. Real carriers in such a crystal may hop as small polarons, which are left out.", "The remaining notes are on the crystal's structure and ground state.", "In our tests on oxides, the gap in r²SCAN with a U missed measured ones by 0.5 eV on average, and was about as often too wide as too narrow.", "r²SCAN+U can choose the wrong magnetic order, or give one to a crystal that really has none."], "caution": "Some of these results are doubtful; see the notes after them.", "structure": {"cell": {"a": 6.809, "c": 6.17}, "sites": [["Tl", "2a", 0, 0, 0], ["Fe", "2c", 0, 0.5, 0.25], ["As", "2b", 0, 0, 0.5], ["As", "2d", 0, 0.5, 0.75], ["O", "8i", 0.1918, 0, 0.6757], ["O", "8i", 0.3222, 0, 0.0596]], "relaxed_in": "r²SCAN+U (U = 2.5 eV on Fe)", "starting_structure": "a calculated one from the Alexandria database"}, "values": {"electron_mass_mₑ": 4.6, "electron_masses_by_direction_mₑ": {"in the ab plane": 5.2, "along c": 3.7}, "electron_density_of_states_mass_mₑ": 1.9, "effective_density_of_conduction_states_at_300_K_per_cm3": 6.8e+19, "distance_to_the_next_conduction_band_of_its_spin_eV": 0.0, "hole_mass_mₑ": 2.1, "hole_masses_by_direction_mₑ": {"in the ab plane": 1.5, "along c": 8.0}, "hole_density_of_states_mass_mₑ": 4.0, "effective_density_of_valence_states_at_300_K_per_cm3": 2e+20, "distance_to_the_next_valence_band_of_its_spin_eV": 0.03}, "ground_state": {"method": "r²SCAN+U", "program": "dft", "energy_above_hull_meV_per_atom": 91, "magnetic_order": "antiferromagnetic"}, "notes_on_the_results": {"notes": ["The magnetic cell is twice as large as the crystal's primitive cell. That folds the bands, so the next band can be the same one, brought from another wavevector."], "on_the_method": {"known_error": "We have no test on magnets or on bands as narrow as its electrons', whose masses depend strongly on the functional and the U, and whose real carriers often hop as small polarons."}}, "run_times": {"this_property": ["r²SCAN+U single point with band energies, 6 runs (24 atoms, 128 k-points, spin-polarised): from 33 s (bands at 40 k-points) to 3.4 min (bands at 320 k-points) on 16 vCPUs, summing to 11 min.", "BoltzTraP2, band interpolation and Boltzmann transport (24 atoms, 26 bands, 565 irreducible k-points): 25 s on 4 vCPUs (AMD EPYC).", "Together these used 3.1 vCPU-hours."]}}